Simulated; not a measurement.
{"formula": "KMnF6", "space_group": "P-1", "property": "effective masses", "method": {"name": "r²SCAN+U without spin–orbit coupling or phonons, as the bare bands' conductivity masses, averaged over each edge's carriers at 300 K", "program": "The DFT code and BoltzTraP2 26.3.1"}, "notes": ["A carrier's mass is the harmonic mean over directions.", "The distance to the next band is the least at one k-point, among the states within 0.1 eV of the edge.", "A density-of-states mass is that of one band with both spins which would hold as many carriers.", "The moments are held in their order, which a real crystal may have lost at 300 K. Another order, even of nearly the same energy, can halve or double a heavy mass.", "Values are capped at 50 mₑ. A heavier mass is only rough, and the interpolation's noise can make it far too light.", "These masses can depend strongly on the U, and with the same U two codes differed by a quarter in one of our tests. Real carriers in such a crystal may hop as small polarons, which are left out.", "Coordinates of k are in the reciprocal axes of the conventional cell.", "The remaining notes are on the crystal's structure and ground state.", "In our tests on five chlorides and bromides, the gap in r²SCAN with a U was up to 1.5 eV too narrow. We have tested no fluoride, whose gap may be several eV too narrow.", "r²SCAN+U can choose the wrong magnetic order, or give one to a crystal that really has none.", "With a U, an order of the d orbitals can distort a crystal far more than it really does."], "caution": "Some of these results are doubtful; see the notes after them.", "values": {"electron_mass_mₑ": 3.6, "electron_masses_by_direction_mₑ": {"at 9° from the normal to the bc plane": 1.8, "at 2° from b": 3.5, "normal to the ab plane": "over 50"}, "electron_density_of_states_mass_mₑ": 4.7, "effective_density_of_conduction_states_at_300_K_per_cm3": 2.6e+20, "conduction_bottom_at": "zone-boundary point k = (0, 0, 0.5)", "distance_to_the_next_conduction_band_of_its_spin_eV": 3.47, "distance_to_the_conduction_bottom_of_the_other_spin_eV": 2.47, "hole_mass_mₑ": 7.2, "hole_masses_by_direction_mₑ": {"at 10° from c": 3.1, "at 10° from the normal to the bc plane": 19, "at 8° from the normal to the ac plane": 23}, "hole_density_of_states_mass_mₑ": 8.4, "effective_density_of_valence_states_at_300_K_per_cm3": 6.2e+20, "valence_top_at": "near k = (0.29, −0.3, 0.5)", "distance_to_the_next_valence_band_of_its_spin_eV": 0.1, "distance_to_the_valence_top_of_the_other_spin_eV": 0.33}, "structure": {"cell": {"a": 4.747, "b": 4.813, "c": 4.879, "alpha": 98.17, "beta": 97.23, "gamma": 97.53}, "sites": [["K", "1a", 0, 0, 0], ["Mn", "1h", 0.5, 0.5, 0.5], ["F", "2i", 0.1932, 0.575, 0.2951], ["F", "2i", 0.2901, 0.2008, 0.5783], ["F", "2i", 0.422, 0.7136, 0.7998]], "relaxed_in": "r²SCAN+U (U = 1.7 eV on Mn)", "starting_structure": "a calculated one, made by putting other elements into a structure from the Materials Project or the Crystallography Open Database and relaxing it with the learned potential PET-OMat"}, "ground_state": {"method": "r²SCAN+U", "program": "dft", "energy_above_hull_meV_per_atom": 50, "magnetic_order": "ferromagnetic"}, "notes_on_the_results": {"notes": ["Electrons, whose edge lies at the zone-boundary point k = (0, 0, 0.5): 1.84 mₑ at 9° from the normal to the bc plane, 3.54 at 2° from b and 160 normal to the ab plane, with a harmonic mean of 3.60. Their density-of-states mass, that of one band with both spins which would hold as many carriers as all their valleys do, is 4.72 mₑ. At the edge's own wavevector, the next band of its spin lies 3.66 eV higher. Among the states within 0.1 eV of the edge, that vertical distance falls to about 3.47 eV. The other spin's edge lies about 2.47 eV higher.", "The gap of these bands, 0.16 eV, is well under HSE06's, 1.88, but HSE06 can overstate the gaps of such compounds, so either may be the nearer.", "The real crystal may be a metal, without these band edges.", "The remaining notes are on the crystal's structure and ground state.", "The crystal's relaxation began in space group R-3m with 8 atoms in the primitive cell, and didn't keep that symmetry."], "on_the_method": {"known_error": "We have no test on magnets or on bands as narrow as its electrons' and holes', whose masses depend strongly on the functional and the U, and whose real carriers often hop as small polarons."}}, "run_times": {"this_property": ["r²SCAN+U single point with band energies, 5 runs (8 atoms, 392 k-points, spin-polarised): from 17 s (bands at 298 k-points) to 22 s (bands at 320 k-points) on 16 vCPUs (Intel Xeon), summing to 94 s.", "BoltzTraP2, band interpolation and Boltzmann transport (8 atoms, 7 bands, 529 irreducible k-points): 9 s on 4 vCPUs (AMD EPYC).", "Together these used 26 vCPU-minutes."]}}